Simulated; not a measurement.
{"series": "Capture at the levels of Cl_O in monoclinic ZrO₂", "what_changes": "the charge", "about": "These values are gathered from the members' own records, and the series may have further members that aren't given here. A pair of members is compared in the methods that have both. The methods disagree on it if two put it in opposite orders, each by more than any stated margin, and it's otherwise too close to tell if one is within that margin. Signs are counted likewise. A percentage is null where the mean size is within the margin. Agreement between methods doesn't show that they're right.", "quantities": [{"quantity": "the level above the valence band, in eV", "methods_and_checks": ["DFT, in supercells of 120 to 224 sites, with the screened hybrid HSE06, r²SCAN with 1/ε∞ of exact exchange (DD-r²SCAN), the middle-range hybrid HISS and plain r²SCAN. Each has its own band edges and its own curves, along the line between the two charges' minima. A small v is a vacancy. HSE06's levels passed their lab check, missing 55 measured ones, mostly in Si, Ge and GaN, by 0.13 eV on average (10% of the gap), while HISS's and r²SCAN's failed it. HSE06's differences within a host missed by 0.14 eV, nearly their own mean size, its only three in oxides were about 0.4 eV too shallow, and no gate oxide or silicon nitride was checked."], "members": [{"member": "(+3/+2)", "note": "It lies on site 2 of O's 2 kinds (3 Zr at a mean 2.09 Å in the crystal). +2 is never the stable charge. Its own record has further notes. In Cl_O(+3), Cl has left its site. It's outside the gap in r²SCAN. The search for starts, in HSE06 or r²SCAN, met a state well under its own lowest Cl_O(+3), at this charge or another, in which the host had rearranged further or another defect had formed. That state wasn't taken as a start.", "HSE06": 0.8, "DD-r²SCAN": 0.88, "HISS": 1.17, "r²SCAN": -0.12}, {"member": "(+2/+1)", "note": "It lies on site 2 of O's 2 kinds (3 Zr at a mean 2.09 Å in the crystal). +2 is never the stable charge. Its own record has further notes. It's outside the gap in r²SCAN.", "HSE06": 0.42, "DD-r²SCAN": 0.81, "HISS": 0.89, "r²SCAN": -0.21}, {"member": "(+1/0)", "note": "It lies on site 2 of O's 2 kinds (3 Zr at a mean 2.09 Å in the crystal).", "HSE06": 4.89, "DD-r²SCAN": 5.31, "HISS": 5.59, "r²SCAN": 4.05}, {"member": "(0/-1)", "note": "It lies on site 2 of O's 2 kinds (3 Zr at a mean 2.09 Å in the crystal). Its own record has further notes. It's outside the gap in r²SCAN.", "HSE06": 5.13, "DD-r²SCAN": 5.62, "HISS": 5.97, "r²SCAN": 4.21}], "agreement": {"margin": 0.03, "all methods": {"on_each_pair's_order": {"agree": 6, "disagree": 0}}, "DD-r²SCAN against HSE06": {"on_each_member's_sign": {"agree": 4, "disagree": 0}, "on_each_pair's_order": {"agree": 6, "disagree": 0}, "mean_difference": 0.345, "mean_absolute_difference_as_percent_of_the_mean_size": 12.3, "mean_absolute_difference_in_changes_between_members_as_percent_of_their_mean_size": 6.9}, "HISS against HSE06": {"on_each_member's_sign": {"agree": 4, "disagree": 0}, "on_each_pair's_order": {"agree": 6, "disagree": 0}, "mean_difference": 0.595, "mean_absolute_difference_as_percent_of_the_mean_size": 21.2, "mean_absolute_difference_in_changes_between_members_as_percent_of_their_mean_size": 9.0}, "r²SCAN against HSE06": {"on_each_pair's_order": {"agree": 6, "disagree": 0}, "mean_difference": -0.827, "mean_absolute_difference_as_percent_of_the_mean_size": 29.4, "mean_absolute_difference_in_changes_between_members_as_percent_of_their_mean_size": 5.2}}}, {"quantity": "the mean of the two charges' relaxation energies, in eV", "methods_and_checks": ["DFT, in supercells of 120 to 224 sites, with the screened hybrid HSE06, r²SCAN with 1/ε∞ of exact exchange (DD-r²SCAN), the middle-range hybrid HISS and plain r²SCAN. Each has its own band edges and its own curves, along the line between the two charges' minima. A small v is a vacancy. These missed their lab check: 20 in HSE06, mostly in GaN, were too large by 0.17 eV on average (53% of their mean), as an offset and not a factor, though changes within a host were good to 28%."], "members": [{"member": "(+3/+2)", "note": "It lies on site 2 of O's 2 kinds (3 Zr at a mean 2.09 Å in the crystal). +2 is never the stable charge. Its own record has further notes. In Cl_O(+3), Cl has left its site. DD-r²SCAN's and HISS's rest on an extended curve. In HSE06 and r²SCAN the relaxation energy of Cl_O(+3) is from a calculated point that the curves leave out, where the carrier has partly spread.", "HSE06": 2.87, "DD-r²SCAN": 3.04, "HISS": 3.51}, {"member": "(+2/+1)", "note": "It lies on site 2 of O's 2 kinds (3 Zr at a mean 2.09 Å in the crystal). +2 is never the stable charge. Its own record has further notes. HSE06's, DD-r²SCAN's, HISS's and r²SCAN's rest on an extended curve.", "HSE06": 1.31, "DD-r²SCAN": 1.3, "HISS": 1.45}, {"member": "(+1/0)", "note": "It lies on site 2 of O's 2 kinds (3 Zr at a mean 2.09 Å in the crystal). HSE06's, DD-r²SCAN's, HISS's and r²SCAN's rest on an extended curve.", "HSE06": 0.79, "DD-r²SCAN": 0.81, "HISS": 0.88}, {"member": "(0/-1)", "note": "It lies on site 2 of O's 2 kinds (3 Zr at a mean 2.09 Å in the crystal). Its own record has further notes.", "HSE06": 0.54, "HISS": 0.64, "r²SCAN": 0.33}]}, {"quantity": "the classical barrier to capturing an electron, in eV, where the level is in the gap and the curves give one under 2.5", "methods_and_checks": ["DFT, in supercells of 120 to 224 sites, with the screened hybrid HSE06, r²SCAN with 1/ε∞ of exact exchange (DD-r²SCAN), the middle-range hybrid HISS and plain r²SCAN. Each has its own band edges and its own curves, along the line between the two charges' minima. A small v is a vacancy. These missed their lab check: half of 16 in HSE06 were 0.12 to 2.3 eV where the measured activation energy is under 0.09, so a high one doesn't show that the real capture is slow."], "members": [{"member": "(+3/+2)", "note": "It lies on site 2 of O's 2 kinds (3 Zr at a mean 2.09 Å in the crystal). +2 is never the stable charge. Its own record has further notes. In Cl_O(+3), Cl has left its site. HSE06's, DD-r²SCAN's and HISS's rest on an extended curve."}, {"member": "(+2/+1)", "note": "It lies on site 2 of O's 2 kinds (3 Zr at a mean 2.09 Å in the crystal). +2 is never the stable charge. Its own record has further notes."}, {"member": "(+1/0)", "note": "It lies on site 2 of O's 2 kinds (3 Zr at a mean 2.09 Å in the crystal). HSE06's, DD-r²SCAN's, HISS's and r²SCAN's rest on an extended curve.", "HSE06": 0.04, "DD-r²SCAN": 0.0, "HISS": 0.02, "r²SCAN": 0.08}, {"member": "(0/-1)", "note": "It lies on site 2 of O's 2 kinds (3 Zr at a mean 2.09 Å in the crystal). Its own record has further notes.", "HSE06": 0.06, "DD-r²SCAN": 0.01, "HISS": 0.08}]}, {"quantity": "the classical barrier to capturing a hole, in eV, where the level is in the gap and the curves give one under 2.5", "methods_and_checks": ["DFT, in supercells of 120 to 224 sites, with the screened hybrid HSE06, r²SCAN with 1/ε∞ of exact exchange (DD-r²SCAN), the middle-range hybrid HISS and plain r²SCAN. Each has its own band edges and its own curves, along the line between the two charges' minima. A small v is a vacancy. These missed their lab check: half of 16 in HSE06 were 0.12 to 2.3 eV where the measured activation energy is under 0.09, so a high one doesn't show that the real capture is slow."], "members": [{"member": "(+3/+2)", "note": "It lies on site 2 of O's 2 kinds (3 Zr at a mean 2.09 Å in the crystal). +2 is never the stable charge. Its own record has further notes. In Cl_O(+3), Cl has left its site."}, {"member": "(+2/+1)", "note": "It lies on site 2 of O's 2 kinds (3 Zr at a mean 2.09 Å in the crystal). +2 is never the stable charge. Its own record has further notes. HSE06's, DD-r²SCAN's and HISS's rest on an extended curve.", "DD-r²SCAN": 0.04, "HISS": 0.05}, {"member": "(+1/0)", "note": "It lies on site 2 of O's 2 kinds (3 Zr at a mean 2.09 Å in the crystal). HSE06's is over 2.5."}, {"member": "(0/-1)", "note": "It lies on site 2 of O's 2 kinds (3 Zr at a mean 2.09 Å in the crystal). Its own record has further notes. HSE06's is over 2.5."}]}]}